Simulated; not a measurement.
{"formula": "Sm3MnGaS7", "space_group": "P6_3", "property": "spontaneous polarisation and its reversal", "method": {"name": "r²SCAN, by the Berry phase along a path from a relaxed non-polar structure, at 0 K", "program": "Our DFT code, with our own scripts for that structure, the path, the branch and the barrier", "known_error": "The error of these figures isn't known, since our tests against measurement counted no such run."}, "notes": ["Of six far references that were found, DFT was given only the two that a learned potential, PET-OMat, chose after relaxing each itself. No value here is the potential's.", "References were sought only in the crystal's primitive cell. An antipolar order that needs a larger cell wasn't tried, and could lie far lower, even below the crystal.", "The search can miss a real ferroelectric, as in our tests it did NaNO₂, which reverses by turning its groups.", "The remaining notes are on the crystal's structure and ground state.", "Sm is calculated as trivalent, with its 4f electrons held in the core, so their moment and levels are left out. Its PAW file is pslibrary's, regenerated with an added f projector that was set by agreement with VASP.", "Sm's empty 4f level may really lie below the conduction band, and narrow the gap.", "r²SCAN can choose the wrong magnetic order, or give one to a crystal that really has none."], "caution": "Some of these results are doubtful; see the notes after them.", "values": {"spontaneous_polarisation_μC_per_cm2": null, "switching_barrier_upper_bound_meV_per_atom": null, "polar_well_depth_upper_bound_meV_per_atom": null, "ideal_switching_field_upper_bound_MV_per_cm": null}, "structure": {"cell": {"a": 9.863, "c": 6.159}, "sites": [["Sm", "6c", 0.1511, 0.3781, 0], ["Mn", "2a", 0, 0, 0.31], ["Ga", "2b", "1/3", "2/3", 0.4223], ["S", "2b", "1/3", "2/3", 0.7868], ["S", "6c", 0.1, 0.2398, 0.5751], ["S", "6c", 0.0928, 0.5728, 0.2692]], "relaxed_in": "r²SCAN", "starting_structure": "a calculated one from the Materials Project"}, "ground_state": {"method": "r²SCAN", "program": "our DFT code", "energy_above_hull_meV_per_atom": 0, "magnetic_order_without_4f_moments": "antiferromagnetic"}, "notes_on_the_results": {"notes": ["This run failed a check, so its figures are only in these notes, as calculated, and aren't given as values. The route that was found is so long and so high that it says little of the crystal's own polarisation.", "The polarisation came out as 31.5 μC/cm², along −c. The polarisation is the change from the reference, a non-polar structure halfway to the reversed crystal, on the one branch that the Berry phase follows over 10 points of a path from there to the crystal, which are interpolated and not relaxed. It is the charge that this route carries, and one that moves other atoms, or turns whole molecules, can give another size or the opposite sign.", "Relaxed with its symmetry held, the reference has space group P-1, and came out 217 meV per atom above the crystal.", "With its own axes and origin, it has a = 6.475 Å, b = 9.441 Å, c = 9.666 Å, alpha = 61.86°, beta = 88.27° and gamma = 85.22°, with Sm at 2i (0.1783, 0.7927, 0.7975), Sm at 2i (0.3018, 0.821, 0.395), Sm at 2i (0.3036, 0.3725, 0.8146), Mn at 1a (0, 0, 0), Mn at 1d (0.5, 0, 0), Ga at 2i (0.2504, 0.4377, 0.2294), S at 1b (0, 0, 0.5), S at 1c (0, 0.5, 0), S at 1e (0.5, 0.5, 0), S at 1h (0.5, 0.5, 0.5), S at 2i (0.0393, 0.6095, 0.6197), S at 2i (0.2142, 0.1118, 0.1145), S at 2i (0.2573, 0.7289, 0.1401), S at 2i (0.2832, 0.1021, 0.7671) and S at 2i (0.4634, 0.2069, 0.3641).", "From the reference to the crystal, the crystal's sites move along the polarisation by Sm +0.28, Mn −0.09, Ga +0.76, S1 +0.06, S2 −0.18 and S3 +0.16 Å, measured from the mean of the S atoms. The largest shift in any direction is 1.46 Å, of Ga.", "Barrier to reversal: 217 meV per atom, since the reference is the top of the path. Another route could be easier.", "Ideal switching field: 112 MV/cm, from the path's steepest slope of the energy against the polarisation, with the whole crystal turning over at once. Real crystals switch at far lower fields, by moving the walls between domains, if they don't break down first.", "The path has a gap at every point that was calculated, and the reference's is 0.44 eV.", "Another reference, in space group P-1, lies 253 meV per atom above the crystal. Its unrelaxed path's barrier is 318 meV per atom. By that route the polarisation would be 50.5 μC/cm² along −c, since other atoms end in other places, and so more or less charge is carried across the crystal.", "The search found only far references, which take a large shear, or a shift of over 1.2 Å for some atom or 0.56 Å as a root mean square. A real crystal may well not switch by so long a route.", "The remaining notes are on the crystal's structure and ground state.", "Without a U, the gap in r²SCAN of a compound with moments on an open d shell can be several times too narrow."]}, "run_times": {"this_property": ["The learned potential PET-OMat, screening of polarisation-switching paths (24 atoms, 6 paths): 38 s on 4 vCPUs (AMD EPYC).", "Our DFT code, r²SCAN relaxation, 4 runs (24 atoms, spin-polarised): from 24 s (45 k-points, 2 steps) to 93 s (24 k-points, 15 steps) on 16 vCPUs (AMD EPYC), summing to 3.3 min.", "Our DFT code, r²SCAN single point, 2 runs (24 atoms, 80 k-points, spin-polarised): 33 to 41 s each on 16 vCPUs (AMD EPYC).", "Our DFT code, r²SCAN single point with band energies, 6 runs (24 atoms, 80 k-points, spin-polarised): from 36 s (bands at 15 k-points) to 2.3 min (bands at 154 k-points) on 16 vCPUs (AMD EPYC), summing to 6.8 min.", "Our DFT code, r²SCAN single point with Berry-phase polarisation, 20 runs (24 atoms, 36 k-points, spin-polarised): 16 to 39 s each on 16 vCPUs, summing to 8.8 min.", "Together these used 5.4 vCPU-hours."]}}